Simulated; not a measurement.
{"capacitor": "A film of tetragonal (P4mm) PbZr₀.₅Ti₀.₅O₃ (001), 17 cation planes thick, ending in (Zr,Ti)O₂, at the polar bulk's lattice, between SrO-ended SrVO₃(001) electrodes", "model": "It's a periodic stack at 0 K, which starts as one domain with abrupt, coherent interfaces, though the search may move their outermost anions. One slab of the electrode joins the film's top to the next image's bottom, which shorts the capacitor. The cell's area is 31.8 Å², each plane has 2 of the film's cations, and the electrodes are strained onto it. The alloy is one ordered arrangement, with the same composition in every layer, so its gap can differ from a random alloy's. All but three planes at each face of the film move sideways as one, so in its middle the octahedra can't tilt, nor the film polarise in its plane. Each electrode is centred on the fourfold axis of a simple perovskite's cell, and the stack is held to whatever symmetry it has.", "method": "Plane-wave PAW DFT in VASP 6.6.1 at 520 eV, with 3 irreducible k-points, Gaussian smearing of 0.15 eV and no spin. For each face the learned potential PET-MAD proposed structures, from the registries that keep a simple perovskite's fourfold axis, at one orientation of the electrode. The whole stack's atoms and its third cell vector were then relaxed in r²SCAN+rVV10, with PET-MAD proposing the steps. Every other method is a single point on that structure. A barrier is the distance from the Fermi level to the film's band edge, extrapolated to its outermost cations along the straight line of the electrostatic potential at its middle's atoms, whose slope is the field. In a polar (001) fluorite that line is fitted with a tail from each face, which falls to 31% a plane, so its field is the one that the middle would have without the faces' distortions. r²SCAN+rVV10's edges are those of a crystal that repeats the film's middle, on a Γ-centred mesh and without spin–orbit coupling. Each other method's edges are those, moved by its difference from r²SCAN+rVV10 in the bulk. r²SCAN+rVV10, PBEsol, LDA and RPBE, whose gaps are too small, are each self-consistent in the whole stack. The values with HSE06's edges keep r²SCAN+rVV10's potential and Fermi level in the stack. HSE06's shift of the bulk's edges is calculated with the PAW file Pb_d, and everything else with Pb_d_GW. The polarisation is the Berry phase of the crystal that repeats the middle, and the displacement field adds the electrons' response to the film's field, by PBEsol's optical permittivity. A layer's offset is null where it lacks a fifth or more of the bulk's anions. A contact is a pair within 1.2 times the sum of its covalent radii, and isn't a bond where anions lie between two metals.", "known_errors": "These ideal interfaces miss our marks against measured ones, which are rough, oxidised and full of defects. Our 52 barriers with HSE06's edges are a mean of 0.6 eV (28%) off, counting three that we couldn't calculate as wholly wrong, and their changes between electrodes 0.47 eV (94%), with 71% of signs right. In GaN the Fermi level always came out too near the valence band, by up to 1.2 eV. In our own tests, HSE06 in the whole stack differed from its edges alone by a mean of 0.15 eV, and by up to 0.7 (25%). An electrode twice as thick moved two stacks' barriers by up to 0.07 eV (3%), and Quantum ESPRESSO matched VASP's PBEsol barriers to a mean of 0.01 eV (under 1%). The barriers' changes on switching also miss our mark. Eight are a mean of 0.7 eV (130%) from measured ones, which is worse than guessing no change. SrRuO₃'s screening length on BaTiO₃ is 2.1 and 3.4 times two measured ones. An electrode twice as thick moved two stacks' changes by 0.05 eV (14 and 10%). Faces of nearly the same energy can have very different barriers, and the search can miss a lower one. Between HfO₂, Hf₀.₅Zr₀.₅O₂ and ZrO₂ on one electrode, beyond the usual shift between those films, 30% of the barriers differed by over 0.25 eV (14% of their mean), and the worst by 2.5 eV, which can reverse the change on switching. So such a difference may come from the face that was found, and not from the film or electrode.", "numerical_checks": "The relaxation took 11 DFT points, and left a largest force of 0.013 eV/Å. A single point with spin ended with moments of up to 1.36 µB, on V, and an energy 0.865 eV a cell lower. A finer k-mesh moves PBEsol's barriers by up to 0.076 eV (3.2% of its gap), and the voltage across the film from -1.671 to -1.639 V (by 2%).", "doubts": ["Some of these results are doubtful; see the notes after them."], "the_film's_bulk": {"lattice": "stress-free", "atoms_in_its_cell": 10, "that_cell's_r²SCAN+rVV10_edges_A": [5.64, 5.64, 4.257], "angles_deg": [90.0, 90.0, 90.0], "gaps_eV": {"r²SCAN+rVV10": 2.8, "PBEsol": 2.39, "LDA": 2.34, "RPBE": 2.49, "TASK": 3.41, "HSE06": 3.51}, "the_polar_phase's_r²SCAN+rVV10_polarisation_across_the_film_uC_per_cm2": 84.5, "its_PBEsol_optical_permittivity": 6.25}, "the_electrodes": {"crystal": "cubic perovskite SrVO₃", "face": "SrO-ended SrVO₃(001)", "r²SCAN+rVV10_bulk_a_b_c_A": [3.82, 3.82, 3.82], "principal_strains_to_fit_the_film_percent": [4.4, 4.4], "atomic_planes": 7, "atoms_in_its_first_plane": {"O": 2, "Sr": 2}}, "on_switching": {"about": "The downward state is the upward one inverted. Each electrode keeps one registry in both polarities, but its bonding can change. The effective screening length is ε₀ times the barrier's change over the displacement field's, and is negative where that bonding outweighs the imperfect screening.", "either_electrode": {"electron_barrier_with_the_polarisation_pointing_away_less_towards_it_eV": {"the_methods_agree_in_sign": "yes", "PBEsol_on_a_finer_k-mesh": 1.64, "r²SCAN+rVV10_with_spin": 2.11}}}, "polarised_upwards": {"outcome": "It stays polar, with 81% of the bulk's polarisation across its middle.", "between_the_outermost_cation_planes_A": 33.54, "barriers_at_the_bottom_and_top_eV": {"HSE06's edges on r²SCAN+rVV10's line-up": {"for_electrons": [1.94, -0.04], "for_holes": [1.61, 3.59]}, "r²SCAN+rVV10": {"for_electrons": [1.64, -0.34], "for_holes": [1.2, 3.18]}, "PBEsol": {"for_electrons": [1.34, -0.33], "for_holes": [1.09, 2.76]}, "LDA": {"for_electrons": [1.31, -0.34], "for_holes": [1.06, 2.71]}, "RPBE": {"for_electrons": [1.41, -0.32], "for_holes": [1.12, 2.85]}, "PBEsol_on_a_finer_k-mesh": {"for_electrons": [1.38, -0.26], "for_holes": [1.05, 2.68]}, "r²SCAN+rVV10_with_spin": {"for_electrons": [1.77, -0.34], "for_holes": [1.07, 3.18]}}, "r²SCAN+rVV10_in_the_middle": {"upward_polarisation_of_its_structure_at_no_field_uC_per_cm2": 68.2, "upward_displacement_field_uC_per_cm2": 64.9, "strain_across_the_film_percent": -1.4}, "r²SCAN+rVV10_cation_planes_from_the_bottom": {"height_A": [0.0, 2.24, 4.18, 6.45, 8.37, 10.64, 12.56, 14.83, 16.75, 19.03, 20.95, 23.23, 25.15, 27.43, 29.35, 31.63, 33.54], "cations'_offset_above_their_layer's_anions_A": [0.34, 0.35, 0.29, 0.37, 0.28, 0.37, 0.28, 0.37, 0.28, 0.37, 0.28, 0.37, 0.28, 0.38, 0.28, 0.37, 0.23], "that_offset_in_the_bulk_A": [0.36, 0.48, 0.36, 0.48, 0.36, 0.48, 0.36, 0.48, 0.36, 0.48, 0.36, 0.48, 0.36, 0.48, 0.36, 0.48, 0.36], "states_at_the_Fermi_level_per_eV_and_cation": [0.00078, 8e-05, 1.2e-05, 1.9e-06, 4.9e-07, 4.8e-08, 6.1e-08, 6.6e-08, 1e-06, 2.5e-06, 3.1e-05, 0.00012, 0.0012, 0.0049, 0.16, 0.012, 0.32], "cations'_mean_Bader_charge_e": [2.45, 1.4, 2.47, 1.41, 2.47, 1.41, 2.47, 1.41, 2.47, 1.41, 2.47, 1.41, 2.47, 1.4, 2.46, 1.4, 2.43]}, "r²SCAN+rVV10_interfaces": {"bottom": {"outermost_cations_to_the_electrode's_first_plane_A": 2.14, "that_plane's_buckling_A": 0.28, "outermost_non-metals'_heights_beyond_those_cations_A": {"O": [0.34, 0.34, 0.34, 0.34]}, "contacts_from_the_film_to_the_electrode": [{"pair": "Zr–O", "per_nm2": 3.1, "shortest_and_mean_A": [2.25, 2.25]}, {"pair": "Ti–O", "per_nm2": 3.1, "shortest_and_mean_A": [2.31, 2.31]}, {"pair": "O–Sr", "per_nm2": 25.2, "shortest_and_mean_A": [2.6, 2.6]}, {"pair": "Zr–Sr", "per_nm2": 12.6, "shortest_and_mean_A": [3.45, 3.45]}, {"pair": "Ti–Sr", "per_nm2": 12.6, "shortest_and_mean_A": [3.47, 3.47]}], "Bader_charge_of_the_electrode's_nearer_half_e_per_nm2": 2.52, "outermost_non-metals'_mean_Bader_charges_e": {"O": -1.33}, "search": "Of 4 structures relaxed on PET-MAD, no other was distinct and low enough to try in DFT."}, "top": {"outermost_cations_to_the_electrode's_first_plane_A": 2.05, "that_plane's_buckling_A": 0.37, "outermost_non-metals'_heights_beyond_those_cations_A": {"O": [-0.23, -0.23, -0.23, -0.23]}, "contacts_from_the_film_to_the_electrode": [{"pair": "Ti–O", "per_nm2": 3.1, "shortest_and_mean_A": [1.8, 1.8]}, {"pair": "Zr–O", "per_nm2": 3.1, "shortest_and_mean_A": [1.97, 1.97]}, {"pair": "Ti–Sr", "per_nm2": 12.6, "shortest_and_mean_A": [3.56, 3.56]}, {"pair": "Zr–Sr", "per_nm2": 12.6, "shortest_and_mean_A": [3.61, 3.61]}], "Bader_charge_of_the_electrode's_nearer_half_e_per_nm2": -0.48, "outermost_non-metals'_mean_Bader_charges_e": {"O": -1.32}, "search": "Of 4 structures relaxed on PET-MAD, no other was distinct and low enough to try in DFT."}}, "r²SCAN+rVV10_structure": {"formula": "Ti9O72Zr9Pb16Sr8V6", "cell_A": [[5.64, 0.0, 0.0], [0.0, 5.64, 0.0], [0.0, 0.0, 48.954]], "only_these_atoms_are_printed": "those from 0.7 Å inside the outermost cations' planes to 3.7 Å outside", "atoms_x_y_z_A": "O 5.64 2.82 -2.29; O 2.82 0.00 -2.27; Sr 5.64 0.00 -2.01; Sr 2.82 2.82 -2.01; O 1.37 4.19 -0.34; O 1.37 1.45 -0.34; O 4.27 1.45 -0.34; O 4.27 4.19 -0.34; Zr 2.82 0.00 -0.02; Ti 5.64 2.82 0.02; O 1.36 4.18 33.31; O 1.36 1.46 33.31; O 4.28 1.46 33.31; O 4.28 4.18 33.31; Zr 2.82 0.00 33.49; Ti 5.64 2.82 33.58; O 5.64 2.82 35.38; O 2.82 0.00 35.47; Sr 5.64 0.00 35.75; Sr 2.82 2.82 35.75"}}, "notes_on_the_results": {"doubts": ["In this stack, in r²SCAN+rVV10 a band edge at a face is past the Fermi level, so carriers have spilled into the film. "]}, "run_times": ["r²SCAN+rVV10 relaxation of the film's bulk crystal in VASP (10 atoms): 1,257 s on 32 vCPUs (AMD EPYC).", "r²SCAN+rVV10, PBEsol, LDA, RPBE, TASK band edges of the film's bulk crystal in VASP (10 atoms): 85 s on 32 vCPUs (Intel Xeon).", "r²SCAN+rVV10, HSE06 band edges of the film's bulk crystal in VASP (10 atoms): 693 s on 32 vCPUs (Intel Xeon).", "r²SCAN+rVV10 Berry phases and PBEsol optical permittivity of the film's bulk crystal in VASP (10 atoms): 936 s on 32 vCPUs (AMD EPYC).", "r²SCAN+rVV10 relaxation of an electrode's bulk crystal in VASP (5 atoms): 609 s on 16 vCPUs (AMD EPYC).", "search for an interface's structure with the learned potential PET-MAD, 2 runs (70 atoms): 33 to 52 s each on 8 vCPUs (AMD EPYC).", "first relaxation of a capacitor with the learned potential PET-MAD (120 atoms): 17 s on 8 vCPUs (Intel Xeon).", "r²SCAN+rVV10 relaxation of a capacitor in VASP, with steps from PET-MAD, 2 runs (120 atoms): 3,461 to 8,325 s each on 32 vCPUs (AMD EPYC, Intel Xeon).", "r²SCAN+rVV10 single point of a capacitor in VASP, with Bader charges by critic2 (120 atoms): 973 s on 32 vCPUs (AMD EPYC).", "PBEsol, LDA, RPBE single points of a capacitor in VASP (120 atoms): 1,331 s on 32 vCPUs (AMD EPYC).", "PBEsol single point of a capacitor in VASP (120 atoms): 1,028 s on 32 vCPUs (AMD EPYC).", "r²SCAN+rVV10 single point of a capacitor with spin in VASP (120 atoms): 3,418 s on 32 vCPUs (AMD EPYC).", "single points of a capacitor in VASP, with no result: 1,645 s on 32 vCPUs (AMD EPYC).", "r²SCAN+rVV10 band edges and Berry phase of a crystal that repeats the film's middle in VASP (10 atoms): 134 s on 32 vCPUs (AMD EPYC)."]}